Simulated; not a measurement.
{"film": "amorphous InGaZnO₄ of low density (5.53 g/cm³)", "defect": "one added H", "method": "Plane-wave PAW DFT in VASP 6.6.1, with the potentials In_d, Ga_d_GW, Zn, O and H, at 450 eV, in a periodic amorphous cell of about 72 metal atoms, made self-consistent at the one k-point (¼, ¼, ¼). Each run begins with a rough one in PBEsol, which in a charged cell gives a BRMIX warning, as it starts from neutral atoms. Every run is a single point at a structure that r²SCAN relaxed in our DFT code, in a cell that a learned potential had quenched. A defect's structure is a minimum from a search about one site. It needn't be the lowest there, nor its charge the stable one. The cell has one defect for about 100 O, and a uniform background cancels any charge. Its O are matched to the perfect film's by the least movement, which also names any vacant site, and a distance from the defect is from the nearest of that site and its H. r²SCAN and LAK are meta-GGAs, and HSE06 is a screened hybrid. A quadrupole coupling, as NMR sees it, is C_Q = eQV_zz/h, where V_zz is the largest principal value in size of the electric field gradient at the nucleus, with the atoms at rest and no spin. η is that tensor's asymmetry, from 0 to 1, and near 1 the sign of C_Q means little. Q is 2.85783 for ²H, −25.58 for ¹⁷O, 772 for ¹¹⁵In, 107 for ⁷¹Ga and 122 for ⁶⁷Zn, in mb (Pyykkö, Mol. Phys. 116, 1328, 2018), the last good to 8%. The cores are frozen, so their polarisation is left out. The atoms described are any H, any hydroxyl's O, the nearest metal to any H on metal and, where electrons are trapped, the nearby metal or pair of metals whose spheres gain most s electrons in r²SCAN. Beside an H, those must also match the metals that hold the electrons in our DFT code. If that leaves no O or no metal, the most changed one is added, which is that within 4 Å whose 1s level the defect moves most, up or down. In, Ga and Zn count as bonded to O within 2.65, 2.35 and 2.5 Å, and to H within 2.45, 2.2 and 2.25, and H to O within 1.3.", "film's_making": "The film is modelled by 8 cubic, periodic and stoichiometric cells of 168 atoms, with no surface and no hydrogen of their own. A learned potential cooled each from a melt, at 10 K/ps from 1,900 to 700 K, in a swollen box that it then released, which left it less dense, with wider voids. r²SCAN relaxed the cells to zero pressure, though a cube keeps a shear stress of about 1 GPa, and aged them: it put a vacancy (neutral, and +2) or a proton at each O, or a hydride beside each metal atom, relaxed, undid that and relaxed again, and kept any form that was over 0.04 eV lower with no O–O or metal–metal bond. A wider search can still find lower ones. A sputtered or ALD film isn't made so, and its structure may differ.", "known_errors": "Against PySCF's r²SCAN with all electrons in 11 small molecules, the gradients at In, Ga and Zn were on average 10 to 12% too small with the usual potentials, and 2 to 4% with semicore ones, which free the next s and p shells. With either they were about 4% too small at O, and 3% too large at H. In four cells of amorphous InGaZnO₄, semicore potentials raised In's by 10%, Ga's by 9% and Zn's by 4%. No value here is corrected for that. In five defects' cells with the usual potentials, a cutoff of 600 eV or four k-points moved an element's in r²SCAN by under 1% on average. No larger cell was tried, and no second code has repeated a film.", "lab_check": "Against seven measured couplings of Zn, Ga and O in crystalline oxides and hydroxides, r²SCAN's median miss was 20%, which misses our bar of 15%, LAK's 20% and HSE06's 18%. r²SCAN's were 20 to 26% too small at three Ga, 43% at the one Zn, and up to 17% too large at three O. With semicore potentials, which we tried afterwards, its median miss was 18%. We found none at In or H, or in a film.", "series": "Quadrupole couplings: added H atoms in amorphous InGaZnO₄ of low density (5.53 g/cm³)", "cell": {"name": "cell 6, site 164", "atoms_with_no_defect": "In24 Ga24 Zn24 O96", "side_Å": 13.27, "film's_density_g/cm³": 5.53}, "charge": "−1", "hydrogen_is": "H on metal", "atoms_within_4_Å_of_the_defect_or_described_below,_by_their_numbers_in_this_cell,_xyz_in_Å": "H 168: 0.00 0.00 0.00; Zn 56: -0.81 -0.23 1.43; In 7: -0.47 1.27 -1.28; O 113: -2.20 -1.18 -0.14; O 118: 0.01 1.84 1.71; O 164: 0.68 -0.14 -2.43; Zn 53: -1.36 -2.03 -1.71; O 129: 1.10 2.62 -1.05; O 81: 2.23 -1.42 1.58; O 145: -2.19 2.19 -0.36; O 137: -0.45 -1.61 2.68; Ga 43: 2.22 -1.06 -2.26; O 101: -2.52 0.64 2.14; Ga 44: 0.98 -2.68 2.00; Zn 66: 0.94 3.35 0.68; O 89: 0.25 -3.53 0.60; In 23: -3.62 0.31 0.31; In 6: -1.94 2.63 1.84; O 167: 0.18 -3.00 -2.39; O 108: -1.12 1.76 -3.25; O 154: 2.77 -2.46 -1.21; In 17: 3.05 2.09 -1.28", "about_this_form": ["This form came from a search for H on metal, which usually isn't the lowest at this charge: in r²SCAN a hydroxyl beside a metal–metal bond is often lower."], "nuclei": [{"nucleus": "²H of atom 168", "is": "an H on metal", "neighbours_(and_how_many_O_each_metal_has)": "Zn at 1.66 Å (4 O), In at 1.87 Å (4 O); nearest O at 2.50 and 2.51 Å", "C_Q_MHz": {"r²SCAN": 0.064, "LAK": 0.066, "HSE06": 0.066}, "η": {"r²SCAN": 0.37, "LAK": 0.36, "HSE06": 0.37}}, {"nucleus": "¹⁷O of atom 113", "is": "the most changed O within 4 Å", "neighbours_(and_how_many_O_each_metal_has)": "Zn at 1.95 Å (5 O), Zn at 1.97 Å (4 O), In at 2.11 Å (6 O), Zn at 2.30 Å (4 O)", "from_the_defect_Å": 2.5, "in_the_perfect_film": "Zn at 2.02 Å (5 O), Zn at 2.06 Å (4 O), In at 2.17 Å (5 O), In at 2.22 Å (6 O)", "moved_from_there_Å": 0.99, "in_the_perfect_film_in_r²SCAN": {"C_Q_MHz": 1.47, "η": 0.18}, "C_Q_MHz": {"r²SCAN": -2.44, "LAK": 2.28, "HSE06": -2.65}, "η": {"r²SCAN": 0.96, "LAK": 0.98, "HSE06": 0.93}}, {"nucleus": "⁶⁷Zn of atom 56", "is": "the nearest metal to an H on metal", "neighbours": "O at 1.90, 2.05, 2.24 and 2.30 Å; H at 1.66 Å; nearest metal In at 3.07 Å", "from_the_defect_Å": 1.66, "in_the_perfect_film": "O at 1.86, 2.00, 2.05 and 2.06 Å; nearest metal In at 3.05 Å", "moved_from_there_Å": 0.2, "in_the_perfect_film_in_r²SCAN": {"C_Q_MHz": -23.7, "η": 0.59}, "C_Q_MHz": {"r²SCAN": -19.5, "LAK": -20.0, "HSE06": -20.5}, "η": {"r²SCAN": 0.97, "LAK": 0.98, "HSE06": 0.94}}], "other_atoms_within_4_Å": {"columns": "the atom (and its neighbours), its distance from the defect in Å, C_Q in MHz in the perfect film in r²SCAN, the same here in r²SCAN, LAK and HSE06, and η here in r²SCAN", "rows": ["In 7 (4 O and 1 H, was 5 O) 1.86 130 146 145 155 0.42", "O 118 (In2Zn2) 2.51 2.30 -2.36 -2.38 -2.37 0.59", "O 164 (InGaZn, was InGaZn2) 2.52 4.08 4.20 -3.97 -4.39 0.99", "Zn 53 (4 O, was 5 O) 2.98 -17.7 18.6 19.1 19.3 0.96", "O 129 (In2Zn) 3.04 4.54 3.83 3.46 4.03 0.87", "O 81 (InGa2) 3.08 -4.57 -4.69 -4.44 -4.84 0.84", "O 145 (In4) 3.12 3.38 3.10 2.85 3.26 0.49", "O 137 (Ga2Zn) 3.16 4.76 4.64 4.35 4.82 0.66", "Ga 43 (4 O) 3.35 -17.5 -21.9 -22.0 -22.9 0.80", "O 101 (In3Zn) 3.37 -2.94 -2.18 -2.06 -2.29 0.08", "Ga 44 (4 O) 3.49 23.2 24.0 24.1 25.0 0.66", "Zn 66 (4 O) 3.54 45.3 44.1 44.8 44.2 0.50", "O 89 (InGa) 3.59 4.85 4.78 4.37 5.04 0.46", "In 23 (6 O) 3.64 214 242 240 254 0.46", "In 6 (6 O) 3.75 142 183 181 193 0.58", "O 167 (InGaZn) 3.84 4.16 4.78 4.48 4.94 0.74", "O 108 (InGaZn) 3.86 5.26 5.15 4.71 5.36 0.88", "O 154 (In2Ga) 3.90 5.01 5.08 4.63 5.34 0.23", "In 17 (4 O) 3.91 -188 -197 -192 -209 0.34"]}, "run_times": ["r²SCAN ground state, with core levels and field gradients, in VASP, 2 runs (168 to 169 atoms): 642 to 847 s each on 16 vCPUs (Intel Xeon).", "LAK ground state, with core levels and field gradients, in VASP (169 atoms): 751 s on 16 vCPUs (Intel Xeon).", "HSE06 ground state, with core levels and field gradients, in VASP (169 atoms): 3,041 s on 16 vCPUs (Intel Xeon)."]}